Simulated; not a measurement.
{"material": "amorphous Mo₄₄B₄₀Co₁₀W₆", "nominal_atomic_percent": {"B": 40.0, "Co": 10.0, "Mo": 44.0, "W": 6.0}, "how_its_cells_were_made": "The learned potential PET-OMat-S 1.0 cooled 6 melts of about 100 atoms (starting temperature 3500 to 3800 K) at 96 to 100 K/ps, with its pressure corrected to DFT's, to 45% of their starting temperature, and then to 300 K in a few ps. VASP, in r²SCAN at one k-point, with collinear spin from a ferromagnetic start, then relaxed each glass's atoms and volume at 0 K. So fast a quench leaves more disorder than a real glass has, and the composition may really crystallise or unmix.", "cell": "Number 3 of 6. One cell's values scatter about the glass's.", "atoms_in_the_cell": {"B": 40, "Co": 10, "Mo": 44, "W": 6}, "structure": {"method": "A learned potential's quench, relaxed in r²SCAN by VASP.", "cubic_cell_side_angstrom": 10.419, "positions_angstrom": {"B": [[7.24, 0.92, 7.96], [6.21, 6.37, 2.96], [8.59, 3.74, 0.49], [4.64, 3.66, 5.75], [8.61, 6.72, 9.25], [3.33, 4.09, 6.91], [6.62, 9.1, 0.23], [2.56, 8.14, 9.91], [8.34, 4.21, 4.56], [9.74, 3.7, 9.33], [5.69, 3.46, 9.11], [2.36, 10.35, 2.37], [5.11, 1.57, 2.87], [8.54, 10.35, 1.81], [9.88, 7.46, 6.92], [0.35, 9.53, 4.77], [1.3, 5.15, 5.88], [7.83, 5.53, 3.35], [4.09, 8.61, 8.95], [9.25, 2.19, 10.21], [1.59, 5.16, 9.43], [0.88, 10.02, 3.19], [2.56, 3.77, 1.8], [8.81, 0.09, 7.48], [5.63, 5.13, 10.0], [2.63, 8.09, 8.06], [0.33, 6.52, 2.53], [3.44, 1.43, 3.43], [3.58, 5.98, 3.03], [6.27, 4.68, 2.8], [8.41, 2.52, 5.33], [1.99, 1.12, 7.03], [2.35, 2.06, 9.56], [0.04, 9.51, 9.6], [8.28, 4.56, 6.38], [3.6, 8.55, 5.13], [5.73, 0.62, 7.04], [5.14, 2.05, 9.98], [9.02, 6.55, 2.43], [4.25, 7.4, 2.25]], "Co": [[6.17, 8.1, 1.92], [8.98, 8.53, 8.42], [7.56, 0.78, 5.91], [2.41, 5.78, 7.57], [8.44, 1.99, 1.56], [7.43, 7.52, 4.1], [7.16, 2.2, 9.56], [4.88, 5.61, 1.47], [4.91, 7.32, 4.14], [6.93, 9.32, 7.65]], "Mo": [[6.53, 2.93, 6.83], [1.35, 2.18, 2.98], [3.76, 6.45, 9.48], [9.56, 8.68, 3.07], [0.32, 1.33, 8.79], [8.86, 8.99, 5.69], [6.35, 5.24, 5.08], [6.31, 0.58, 1.24], [2.36, 10.23, 9.3], [9.45, 1.1, 3.79], [10.08, 5.34, 7.64], [7.59, 6.81, 6.99], [3.53, 1.5, 1.12], [8.71, 8.22, 0.6], [7.7, 4.66, 8.94], [3.97, 9.04, 0.83], [2.29, 7.86, 3.38], [0.94, 3.24, 0.45], [9.55, 4.24, 2.65], [3.52, 5.62, 5.26], [10.05, 5.65, 0.31], [1.59, 7.57, 6.04], [1.43, 3.39, 7.84], [5.97, 9.07, 5.49], [8.34, 0.11, 9.81], [8.95, 2.48, 7.54], [10.36, 3.44, 5.33], [4.95, 1.4, 5.13], [4.67, 7.45, 6.99], [0.18, 0.47, 1.12], [5.11, 5.02, 7.71], [6.29, 7.33, 9.45], [9.54, 6.13, 4.91], [5.37, 0.0, 9.25], [6.95, 2.66, 3.72], [2.29, 0.07, 4.88], [1.08, 8.49, 1.12], [2.25, 6.08, 1.1], [4.01, 2.12, 7.9], [0.74, 7.39, 9.02], [7.13, 10.19, 3.57], [3.7, 9.9, 7.01], [6.13, 3.32, 1.11], [2.52, 2.76, 5.36]], "W": [[1.57, 4.93, 3.6], [7.42, 5.78, 1.05], [4.44, 9.76, 3.25], [4.22, 3.67, 3.24], [3.6, 3.87, 10.12], [0.61, 9.68, 7.16]]}}, "density": {"method": "The volume that VASP's r²SCAN gave after the learned potential's quench.", "known_error": "Against 31 measured amorphous metals it was 3% high on average, and its root-mean-square error in a change was 9%.", "g_per_cm3": 9.32}}